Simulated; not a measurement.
{"formula": "In3AlAs4", "space_group": "P-43m", "property": "relaxed structure and formation energy", "method": {"name": "r²SCAN+rVV10", "program": "dft", "known_error": "On compounds with a large volume per atom in our tests, it missed measured formation enthalpies by 0.06 eV per atom and volumes by 1.7% on average. Its competing phases and elements may have used one too. Put on one zero, their energies agreed within 0.13 meV per atom in nine of ten, but about one magnetic run in fifty ended in another state."}, "notes": ["A learned potential took the relaxation's first steps, and DFT finished it. No distortion of lower symmetry was looked for, except any that an order of spins or orbitals brings, so the crystal may be unstable against one.", "The hull is built from a list of measured and predicted phases of these elements, in the same method. Most of those were relaxed by a learned potential and then loosely by DFT, which in a few left the potential's cell as it was.", "The formation energy is relative to fcc In, fcc Al and grey As.", "Our list of phases has no other structure of this formula, so none was compared."], "caution": "Some of these results are doubtful; see the notes after them.", "values": {"formation_energy_eV_per_atom": -0.414, "energy_above_hull_meV_per_atom": 8, "cohesive_energy_eV_per_atom": 3.41, "band_gap_eV": 0.75, "gap_is_direct": true, "least_direct_gap_eV": 0.75, "density_g_per_cm3": 5.23, "volume_Å3_per_atom": 26.62, "magnetic_order": "none", "dimensions_of_bonding": 3, "is_polar": false, "nearest_neighbours_Å": {"Al–As": 2.47, "In–As": 2.63}, "neighbours": {"In": "4 As at 2.63 Å [InAs₄ tetrahedron, angles 107 to 114°]", "Al": "4 As at 2.47 Å [AlAs₄ tetrahedron]", "As": "1 Al at 2.47 Å and 3 In at 2.63 Å"}, "lowest_mixture_of_other_formulas": [{"formula": "InAs", "space_group": "F-43m", "share_of_atoms": 0.5, "formation_energy_eV_per_atom": -0.36, "structure_is_from": "the Materials Project"}, {"formula": "InAlAs2", "space_group": "I-42d", "share_of_atoms": 0.5, "formation_energy_eV_per_atom": -0.484, "structure_is_from": "Alexandria"}], "energy_above_that_mixture_meV_per_atom": 8}, "structure": {"cell": {"a": 5.972}, "sites": [["In", "3c", 0, 0.5, 0.5], ["Al", "1a", 0, 0, 0], ["As", "4e", 0.2391, 0.2391, 0.2391]], "relaxed_in": "r²SCAN+rVV10", "before_relaxation": {"source": "an ordered model of a disordered alloy, made by putting other elements into a structure from the Materials Project or the Crystallography Open Database and relaxing it with the learned potential PET-OMat", "space_group": "P-43m", "cell": {"a": 6.067}, "sites": [["In", "3c", 0, 0.5, 0.5], ["Al", "1a", 0, 0, 0], ["As", "4e", 0.2388, 0.2388, 0.2388]]}}, "notes_on_the_results": {"notes": ["Through its 4 As, In shares corners with 8 In (In–As–In 107°) and 4 Al. Through its 4 As, Al shares corners with 12 In.", "No moments survive from a start with parallel spins.", "The band gap is direct, at Γ.", "At its size, the gap in r²SCAN+rVV10 is typically 20 to 40% too narrow, by our tests, and can be under half the real one."]}, "run_times": {"relaxation_and_ground_state": ["The learned potential PET-MAD, first guess at the structure, which DFT may not use (8 atoms): 13 s on 4 vCPUs (AMD EPYC).", "r²SCAN+rVV10 single point, 2 runs (8 atoms): 7 s (256 k-points) and 9 s (54 k-points, spin-polarised) on 4 vCPUs (AMD EPYC).", "r²SCAN+rVV10 relaxation (8 atoms, 5×5×5 k-mesh, 4 steps): 9 s on 4 vCPUs (AMD EPYC).", "r²SCAN+rVV10 single point with band energies, 2 runs (8 atoms, 108 k-points): 6 s (bands at 3 k-points) and 15 s (bands at 51 k-points) on 4 vCPUs (AMD EPYC).", "Together these used 3.9 vCPU-minutes."]}}